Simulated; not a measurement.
{"material": "ZnS with Ca on 50% of the cation sites, stress-free", "series": ["ZnS with 24 X on cation sites, in a cell of 48 formula units, stress-free: the element X changes", "ZnS with n Ca on cation sites, in a cell of 48 formula units, stress-free: the number n changes"], "method": "Plane-wave PAW DFT in our DFT code, with static nuclei, in a neutral periodic cell of 48 formula units, Zn24Ca24S48. Structures were searched with the learned potential PET-MAD, which also proposed the steps, and relaxed on r²SCAN+rVV10's forces at the k-point (¼, ¼, ¼). Values in r²SCAN, PBEsol and LDA are each relaxed again in that functional, on its own lattice, and HSE06's are single points on the r²SCAN+rVV10 structures. Energies, gaps and charges are taken on four k-points that include Γ, after a search for lower electronic states, which also tries spin in the main method, and in the others if the gap is narrow. A gap is between the last filled and the first empty level there, a defect's included. The smooth cutoff is centred at 570 eV, or 510 eV in HSE06. The cell's size and c/a are free, and it keeps its hexagonal or cubic shape. The cations are in one fixed quasi-random arrangement. Coordinations are Hoppe's effective ones, with their weighted bond lengths. Rock salt and zinc blende have a quasi-random arrangement of their own. Two cells' levels are lined up by the mean electrostatic potential at their S atoms. There is no vibrational, surface or interface energy.", "known_errors": ["The checks against measurements give mean differences, for r²SCAN+rVV10 unless another method is named. Our marks were set beforehand. A value's is in brackets, and changes between compositions or stresses have to be within 50% of their size, with 80% going the right way.", "The lattice constant a, against AlScN and GaScN films: 0.8% off on 13 values (mark 1%); the changes are 31% off; 9 of 9 go the right way. This met our marks.", "The ratio c/a, against AlScN, AlBN, GaScN and ZnMgO films: 0.9% off on 20 values (mark 1.5%); the changes are 33% off; 12 of 12 go the right way. This met our marks.", "The HSE06 gap, against AlScN, AlBN, AlYN and ZnMgO films: 12% off on 13 values (mark 10%); the changes are 39% off; 7 of 8 go the right way. This missed our marks.", "The dopant's share past which rock salt is lower than wurtzite, against where it first appears in films: 33% off on 4 values (mark 25%). This missed our marks. It's 49% against 35 to 40% in AlScN, 37% against 58% in ZnMgO, and 19% against 30% in AlCrN.", "Other dopants weren't checked, nor the effects of vacancies or strain.", "VASP's r²SCAN+rVV10 differs by 1% on 7 energies (of 339 meV per formula unit on average).", "In undoped crystals, on 33 energies (of 350 meV per formula unit on average), the differences from the RPA are 3% for r²SCAN+rVV10, 5% for r²SCAN, 9% for PBEsol, 6% for LDA and 4% for HSE06.", "A doped cell's stress-free phases are searched twice, the second time harder. So a lower form may remain.", "Another quasi-random arrangement of the dopants changed 36 energies between phases by 5% on average, and 27 meV per formula unit at most."], "doubts": ["Some of these results are doubtful; see the notes after them."], "phases": {"wurtzite": {"search": "PET-MAD relaxed 27 starts, of which 0 kept this phase, and r²SCAN+rVV10 refined 2.", "not_found": "In r²SCAN+rVV10 it stayed polar, but distorted past our own limit of 0.40 Å rms. It ended with a mean buckling of 0.4 Å, 6 columns flat, and its atoms 0.43 Å rms sideways from their sites. That end lies at -0.9 meV per formula unit from the rock salt phase."}, "rock salt": {"search": "PET-MAD relaxed 43 starts, of which 8 kept this phase, and r²SCAN+rVV10 refined 3.", "r²SCAN+rVV10": {"a_A": 5.442, "volume_per_cation_site_A3": 40.3, "by_element": {"Zn": {"coordination": 4.4, "bond_A": 2.477, "bader_charge_e": 1.01}, "Ca": {"coordination": 5.8, "bond_A": 2.788, "bader_charge_e": 1.5}, "S": {"coordination": 4.7, "bond_A": 2.605, "bader_charge_e": -1.25}}}, "PBEsol": {"a_A": 5.409}, "LDA": {"a_A": 5.341}, "gap_eV": {"r²SCAN+rVV10": 2.41, "PBEsol": 1.94, "LDA": 1.88, "HSE06": 3.04}}, "zinc blende": {"search": "PET-MAD relaxed 51 starts, of which 24 kept this phase, and r²SCAN+rVV10 refined 4.", "not_found": "In r²SCAN+rVV10 it distorted past our own limit of 0.40 Å rms. It ended 0.93 Å rms from that lattice's sites. That end lies at +23.7 meV per formula unit from the rock salt phase."}}, "r²SCAN+rVV10_structure_of_the_wurtzite_start's_end": {"cell_A": [[12.857, 0.0, 0.0], [0.0, 14.846, 0.0], [0.0, 0.0, 11.825]], "fractional_positions": {"Zn": "0.0104 0.0097 0.0004; 0.1702 0.2263 0.0068; 0.0044 0.0312 0.4994; 0.0947 0.2749 0.5154; 0.9863 0.1858 0.7630; 0.1459 0.4084 0.7602; 0.9844 0.6651 0.2530; 0.9780 0.4843 0.5103; 0.9830 0.6561 0.7525; 0.3575 0.1747 0.2642; 0.4903 0.4049 0.2611; 0.5270 0.2436 0.5098; 0.5392 0.9202 0.2568; 0.5315 0.9174 0.7506; 0.8302 0.2502 0.0117; 0.6982 0.0166 0.5068; 0.8245 0.2490 0.5052; 0.6848 0.1662 0.7603; 0.8220 0.4102 0.7572; 0.6509 0.4823 0.0091; 0.8404 0.9065 0.2651; 0.6759 0.4835 0.5014; 0.8181 0.6758 0.5214; 0.6646 0.6522 0.7637", "Ca": "0.9926 0.1609 0.2143; 0.1539 0.3952 0.2118; 0.9825 0.4832 0.9628; 0.1238 0.7803 0.9809; 0.1814 0.9463 0.2232; 0.1291 0.7668 0.4665; 0.1732 0.9387 0.7234; 0.3746 0.0158 0.9739; 0.5023 0.2633 0.9571; 0.3711 0.0090 0.4653; 0.3307 0.1742 0.6953; 0.5015 0.4223 0.7033; 0.3157 0.4973 0.9715; 0.4934 0.7443 0.9672; 0.3133 0.6709 0.2243; 0.3150 0.4875 0.4680; 0.5111 0.7499 0.4769; 0.3075 0.6735 0.7174; 0.7286 0.9942 0.9569; 0.6535 0.1509 0.2182; 0.8259 0.4293 0.2332; 0.8253 0.7524 0.9779; 0.6622 0.6641 0.2128; 0.8648 0.9085 0.6870", "S": "0.9815 0.9863 0.1921; 0.1906 0.2110 0.2019; 0.9784 0.1794 0.4411; 0.1239 0.4111 0.4408; 0.0074 0.0431 0.6949; 0.1354 0.2616 0.6992; 0.9943 0.1702 0.9636; 0.1533 0.3820 0.9651; 0.0010 0.5197 0.1861; 0.1321 0.7627 0.2251; 0.9755 0.6366 0.4548; 0.1643 0.9521 0.4637; 0.9871 0.4900 0.7151; 0.1170 0.7613 0.7059; 0.9885 0.6545 0.9443; 0.1800 0.9551 0.9700; 0.3879 0.0169 0.2199; 0.4869 0.2618 0.1892; 0.3596 0.1933 0.4634; 0.5175 0.4039 0.4654; 0.3753 0.9897 0.7047; 0.5311 0.2407 0.7121; 0.3189 0.1830 0.9204; 0.5018 0.4391 0.9264; 0.3366 0.4871 0.2230; 0.4904 0.7701 0.2156; 0.3164 0.6736 0.4722; 0.5584 0.9255 0.4544; 0.2964 0.4876 0.7116; 0.5183 0.7458 0.7179; 0.3007 0.6780 0.9651; 0.5445 0.9140 0.9449; 0.6941 0.9721 0.1849; 0.8222 0.2550 0.2035; 0.6765 0.1679 0.4510; 0.8275 0.4046 0.4602; 0.6837 0.0100 0.7094; 0.8300 0.2549 0.7060; 0.6839 0.1684 0.9611; 0.8000 0.3994 0.9551; 0.6323 0.4855 0.2014; 0.8434 0.7557 0.2086; 0.6695 0.6330 0.4402; 0.8551 0.9408 0.4587; 0.6885 0.5047 0.6972; 0.8204 0.7246 0.7045; 0.6649 0.6380 0.9654; 0.9076 0.9054 0.9119"}}, "notes_on_the_results": {"doubts": ["In r²SCAN, the rock salt phase distorted past our own limit of 0.40 Å rms. It ended 0.79 Å rms from that lattice's sites."]}, "run_times": ["one phase's search with PET-MAD, and its r²SCAN+rVV10 relaxations in our DFT code, 6 runs (96 atoms): 455 to 1,906 s each on 8 vCPUs (AMD EPYC 9755, Intel Xeon).", "r²SCAN+rVV10 single points in our DFT code, with a search for lower electronic states and Bader charges (96 atoms): 574 s on 8 vCPUs (AMD EPYC 9755).", "the phases, bands and saddle relaxed again in r²SCAN, in our DFT code, with steps from PET-MAD (96 atoms): 508 s on 8 vCPUs (AMD EPYC 9755).", "the phases, bands and saddle relaxed again in PBEsol, in our DFT code, with steps from PET-MAD (96 atoms): 66 s on 8 vCPUs (AMD EPYC 9755).", "PBEsol single points in our DFT code, with a search for lower electronic states (96 atoms): 34 s on 8 vCPUs (AMD EPYC 9755).", "the phases, bands and saddle relaxed again in LDA, in our DFT code, with steps from PET-MAD (96 atoms): 85 s on 8 vCPUs (AMD EPYC 9755).", "LDA single points in our DFT code, with a search for lower electronic states (96 atoms): 28 s on 8 vCPUs (AMD EPYC 9755).", "HSE06 single points in our DFT code, with a search for lower electronic states (96 atoms): 14 s on one H100."]}